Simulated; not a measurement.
{"formula": "Sr3Sc4O9", "space_group": "R3", "property": "refractive index and optical absorption", "method": {"name": "r²SCAN by independent particles, moved to HSE06's gap, without excitons, local fields, phonons or spin–orbit coupling", "program": "dft", "known_error": "In our tests on 54 crystals with direct gaps over 1.2 eV, it missed the refractive index measured below the gap by 3% on average, while Abbe numbers were about a quarter too high, and absorption near the edge was often only half the measured."}, "notes": ["The remaining notes are on the crystal's structure and ground state.", "The gap in r²SCAN is typically 20 to 30% too narrow, by our tests."], "structure": {"cell": {"a": 5.671, "c": 23.602}, "sites": [["Sr", "3a", 0, 0, 0], ["Sr", "3a", 0, 0, 0.1686], ["Sr", "3a", 0, 0, 0.5773], ["Sc", "3a", 0, 0, 0.3029], ["Sc", "3a", 0, 0, 0.4276], ["Sc", "3a", 0, 0, 0.7415], ["Sc", "3a", 0, 0, 0.8669], ["O", "9b", 0.0126, 0.5732, 0.0293], ["O", "9b", 0.1068, 0.3347, 0.9182], ["O", "9b", 0.115, 0.7735, 0.4762]], "relaxed_in": "r²SCAN", "starting_structure": "a calculated one from the Alexandria database"}, "values": {"refractive_index_at_long_wavelengths": 1.94, "electronic_permittivity": 3.78, "refractive_index_at_589_nm": 1.98, "refractive_index_at_589_nm_by_polarisation": {"across c": 1.97, "along c": 2.01}, "birefringence_at_long_wavelengths": 0.042, "birefringence_at_589_nm": 0.047, "abbe_number": 36, "onset_of_direct_absorption_at_1_per_μm_eV": 5.19, "onset_above_band_gap_eV": 0.12, "onset_of_direct_absorption_at_10_per_μm_eV": 5.35, "direct_absorption_at_589_nm_per_μm": 0, "efficiency_of_an_ideal_solar_cell_0.5_μm_thick_by_direct_absorption_percent": 0.0}, "ground_state": {"method": "r²SCAN", "program": "dft", "energy_above_hull_meV_per_atom": 39, "magnetic_order": "none"}, "notes_on_the_results": {"notes": ["Every transition is moved up by 1.00 eV, which makes the least direct gap 5.11 eV, as in HSE06. The band gap in HSE06 is 5.07 eV, and without phonons nothing is absorbed between the two.", "The transition across r²SCAN's least direct gap, at Γ, is weak: its Kane energy 2|p|²/m is 0.92 eV, as a mean over polarisations (0.00 across c and 2.8 along c). The first transition at that point whose mean Kane energy is 1 eV or more lies 0.12 eV higher.", "Some polarisation reaches 1 per μm at 5.12 eV, and at 5.25 eV all of them do, a spread of 0.13 eV. By axis, it is first reached at 5.25 eV across c and 5.12 eV along c.", "Up to 12 eV, the mean ε₂, smoothed, has peaks of 5.7 at 7.9 eV and 5.4 at 10.1 eV.", "The onsets share the error of HSE06's gap. In our tests on crystals other than halides to which it gave 4 to 6 eV, HSE06 missed 14 measured band gaps by 0.4 eV on average, nearly always too narrow, and 28 edges of absorption by as much, either way."]}, "run_times": {"this_property": ["HSE06 single point with band energies (16 atoms, 25 k-points, bands at 4 k-points): 28 s on 16 vCPUs (AMD EPYC).", "r²SCAN single point with independent-particle optics, 2 runs (16 atoms, 81 k-points): 37 s (1 k-point for the optics, 63 empty bands) and 5.7 min (83 empty bands) on 4 vCPUs.", "Together these used 33 vCPU-minutes."]}}